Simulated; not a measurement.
{"formula": "KSrP", "space_group": "Pnma", "property": "orbital make-up of the electronic states", "method": {"name": "r²SCAN+rVV10, with Löwdin's projections of the states", "program": "our DFT code", "known_error": "In our tests on 61 crystals, our DFT code and VASP agreed within 0.05 eV on a centre and 1 point on a share nine times in ten, but another choice of orbitals often changes a share by 10 to 60% of itself, and typically moves a centre by 0.1 eV, or by 0.3 for an early metal's d and 0.7 for a metal's p."}, "notes": ["Our DFT code projects the states on free atoms' orbitals, made orthogonal by Löwdin's method, and our own script averages over energy, so counts and shares are approximate.", "A shell's centre is the mean energy of the middle 80% of its filled states, over all its element's atoms, and its marks are the means around their 10% and 90% points. Its count includes its share of the bonds, so a formally empty shell has one too.", "Energies are from the valence-band top, and states are counted down to −17 eV. A shell may have gaps between its marks, so its centre is a mean and needn't be a level. Weight in a distant band can pull a mark far out, and the centre too.", "The shares of the highest filled and the lowest empty state are means over any states that are degenerate with them. Those within 0.3 eV can differ, since a flatter band nearby can outweigh that state.", "The empty d shell of Sr is projected on for the shares, and not for the counts.", "The d shell of Sr is wide enough to take in part of the neighbours' states, so its weight in the filled states can be too high.", "The remaining notes are on the crystal's structure and ground state.", "The gap in r²SCAN+rVV10 is typically 20 to 30% too narrow, by our tests."], "caution": "Some of these results are doubtful; see the notes after them.", "values": {"filled_shells": {"K 3p": {"electrons_per_atom": 6.0, "centre_eV": -14.28, "lower_mark_eV": -14.4, "upper_mark_eV": -14.2}, "P 3p": {"electrons_per_atom": 4.9, "centre_eV": -0.5, "lower_mark_eV": -1.2, "upper_mark_eV": -0.1}}, "shares_within_0.3_eV_of_the_valence_band_top_percent": {"P 3p": 81, "Sr 4d": 14, "the rest": 5}, "shares_within_0.3_eV_of_the_conduction_band_bottom_percent": {"Sr 4d": 9, "P 3p": 4, "the rest": 87}, "shares_of_the_highest_filled_state_percent": {"P 3p": 91, "Sr 4d": 5, "the rest": 4}, "shares_of_the_lowest_empty_state_percent": {"Sr 4d": 6, "the rest": 94}}, "structure": {"cell": {"a": 8.366, "b": 5.084, "c": 8.844}, "sites": [["K", "4c", 0.0144, 0.25, 0.1736], ["Sr", "4c", 0.1537, 0.25, 0.5862], ["P", "4c", 0.2887, 0.25, 0.9038]], "relaxed_in": "r²SCAN+rVV10", "starting_structure": "a calculated one from the Open Quantum Materials Database"}, "ground_state": {"method": "r²SCAN+rVV10", "program": "our DFT code", "energy_above_hull_meV_per_atom": 0, "magnetic_order": "none"}, "notes_on_the_results": {"notes": ["The highest energy at which K 3p holds most of the states is −14.17 eV, and the next band begins 5.85 eV above that.", "The rest of the states lies in shells that aren't named, such as most elements' outer s, or in no orbital, as between the atoms. At the conduction-band bottom it is so large that the named shells are a poor description. Most metals' empty p shells aren't projected on, so their neighbours' counts and shares take in part of that weight."]}, "run_times": {"this_property": ["Our DFT code, r²SCAN+rVV10 single point with density of states, 2 runs (12 atoms, 45 k-points, 539-point k-mesh for the density of states): 15 to 28 s each on 16 vCPUs.", "Of these, the runs added for the analysis of the shells (methods run: r²SCAN+rVV10) used 4.0 vCPU-minutes.", "Of these, the runs added for the analysis of the band edges (methods run: r²SCAN+rVV10) used 7.5 vCPU-minutes.", "A calculation may also rest on runs that weren't added for it."]}}